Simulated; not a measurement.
{"formula": "La3CuSnSe7", "space_group": "P6_3", "property": "point defect", "of": {"defect": "Co on Sn's site"}, "method": {"name": "HSE06 supercell at one k-point, with the atoms held where r²SCAN+rVV10 left them after a search in PBEsol, and corrected for its size", "program": "VASP 6.6.1, with our DFT code for the band gap and the permittivities, and pydefect 0.10.1 for the correction", "known_error": "Twelve levels of V to Ni in five semiconductors, none an oxide or halide, lay 0.2 eV too near the valence band on average and up to 0.75."}, "notes": ["Charges from +1 to −3 were calculated, in a supercell of 48 atoms whose images lie 10.7 Å apart. There, at one mean-value k-point, away from Γ, VASP relaxed 25 defect structures with PBEsol, and then, with r²SCAN+rVV10, the best at each charge that the defect held. A relaxation stops, often at its first step in the second functional, once it is predicted to gain under 4 meV more in the first or 8 meV in the second, and that gain is counted. One that runs out of steps may have up to 50 meV left. The size correction (after Kumagai and Oba) uses a static permittivity of 15.6 to 19.4 by axis.", "Where Co has a partly filled d or f shell, its levels are less sure, since its structures and spins come from semilocal functionals, and a hybrid too can misplace such a shell.", "Only the nearest neighbours are listed, so longer bonds may be left out.", "The remaining notes are on the crystal's structure and ground state.", "r²SCAN+rVV10 puts Cu's and Ag's filled d levels too high, so such a compound's gap is typically 0.6 to 1.1 eV too narrow, and can close."], "caution": "Some of these results are doubtful; see the notes after them.", "values": {"host_band_gap_eV": 2.18, "stable_charges": [0, -1, -2], "transition_levels": [{"charges": "0/-1", "above_valence_band_eV": 0.15, "below_conduction_band_eV": 2.03}, {"charges": "-1/-2", "above_valence_band_eV": 0.57, "below_conduction_band_eV": 1.61}]}, "structure": {"cell": {"a": 10.719, "c": 6.313}, "sites": [["La", "6c", 0.1372, 0.3561, 0], ["Cu", "2a", 0, 0, 0.4624], ["Sn", "2b", "1/3", "2/3", 0.5805], ["Se", "2b", "1/3", "2/3", 0.1865], ["Se", "6c", 0.0858, 0.5702, 0.7452], ["Se", "6c", 0.099, 0.2532, 0.475]], "relaxed_in": "r²SCAN+rVV10", "starting_structure": "a calculated one from the Materials Project"}, "ground_state": {"method": "r²SCAN+rVV10", "program": "our DFT code", "energy_above_hull_meV_per_atom": 0, "magnetic_order": "none"}, "notes_on_the_results": {"notes": ["VASP then ran HSE06 on five of the defect's structures and on the perfect cell, with the atoms held. Those are the states that were stable in r²SCAN or might become so, with any other spin that lay lowest in PBEsol but that neither of the two could hold, and the hybrid hasn't tested any other charge. The valence-band top is the perfect cell's highest level, moved by r²SCAN's step from its k-point to the true top, and the gap of 2.2 eV is HSE06's by our DFT code. These values leave out spin–orbit coupling, which narrows the ground state's gap by 0.08 eV.", "As the Fermi level rises through the gap, the defect's charge goes from 0 to −1, then −2. (0/−1) lies 0.15 eV above the valence-band top and 2.03 eV below the conduction-band bottom. (−1/−2) lies 0.57 eV above the valence-band top and 1.61 eV below the conduction-band bottom. No positive state was found to be stable in the gap (though the crossing (+1/0) lies only 0.29 eV inside the valence band).", "Counting from the valence-band top, the study from r²SCAN+rVV10's energies, in the same gap, has (+1/0) at 0.22 eV; (0/−1) at 0.49 eV; (−1/−2) at 0.92 eV.", "At a charge of −1, with four unpaired electrons and 77% of the atoms' spin on one Co, it has 4 Se at 2.35 Å, where Sn had 4 Se at 2.49 to 2.54 Å. At a charge of −2, with three unpaired electrons and 92% of the atoms' spin on one Co, it has 4 Se at 2.40 Å, where Sn had 4 Se at 2.49 to 2.54 Å. At a charge of 0, with five unpaired electrons and 65% of the atoms' spin on one Co, it has 4 Se at 2.32 Å, where Sn had 4 Se at 2.49 to 2.54 Å.", "In r²SCAN another spin lay about as low at a charge of 0. The hybrid may not have been run with that spin, so such a charge may be more stable than it seems here."]}, "run_times": {"this_property": ["Our DFT code, r²SCAN single point, 2 runs (24 atoms): 25 s (36 k-points) and 38 s (96 k-points) on 4 vCPUs (Intel Xeon 6975P-C).", "Our DFT code, r²SCAN single point with band energies, 3 runs (24 atoms): from 46 s (45 k-points, bands at 4 k-points) to 82 s (36 k-points, bands at 38 k-points) on 4 vCPUs (AMD EPYC), summing to 3.1 min.", "Our DFT code, HSE06 single point with band energies (24 atoms, 36 k-points, bands at 3 k-points): 8.8 min on 32 vCPUs (AMD EPYC).", "Our DFT code, r²SCAN DFPT Γ-point phonons, permittivity and Born charges with their ground state (24 atoms, 45 k-points, further k-points of its own for the field's response): 54 min on 4 vCPUs (AMD EPYC 7R43).", "pydefect, finite-size charge corrections, 31 runs: 2 to 4 s each on 4 vCPUs (AMD EPYC), summing to 83 s.", "Its runs, timed or not, include those on the perfect crystal, and the semilocal search for the defect's structures."]}}